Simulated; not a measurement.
{"formula": "Y2RuPt3Ga4", "space_group": "P-4m2", "property": "Mössbauer parameters", "of": {"nucleus": "99Ru"}, "method": {"name": "r²SCAN", "program": "dft", "known_error": "In our tests its isomer shifts missed 11 measured ones by 0.06 mm/s on average, of a range of 1.9."}, "notes": ["The parameters are for atoms at rest. Velocities are for the γ ray of 89.4 keV. The coupling is eQVzz, for the excited level's tabulated quadrupole moment Q of +231 mb (Stone, IAEA, INDC(NDS)-0833, 2021).", "The isomer shift is against Ru metal, from the density at the nucleus by a straight line that is fitted to the measured shifts of 11 sites. Four of those are complex ions, which we calculated in salts of our own choice. We haven't compared this nucleus's calculated couplings with measured ones.", "Spin–orbit coupling is left out, which can move the gradients at and beside Pt. In our tests it moved some heavy elements' by next to nothing, and Bi's in Bi₂Se₃ by over half."], "structure": {"cell": {"a": 4.25, "c": 10.099}, "sites": [["Y", "2g", 0, 0.5, 0.2364], ["Ru", "1a", 0, 0, 0], ["Pt", "1b", 0.5, 0.5, 0], ["Pt", "2g", 0, 0.5, 0.6328], ["Ga", "1c", 0.5, 0.5, 0.5], ["Ga", "1d", 0, 0, 0.5], ["Ga", "2g", 0, 0.5, 0.8742]], "relaxed_in": "r²SCAN", "starting_structure": "a calculated one from the Alexandria database"}, "values": {"sites": {"Ru": {"isomer_shift_mm_per_s": -0.44, "quadrupole_coupling_mm_per_s": 0.43, "Vzz_1e21_V_per_m2": 5.58, "asymmetry": 0, "Vzz_axis": "along c"}}}, "ground_state": {"method": "r²SCAN", "program": "dft", "energy_above_hull_meV_per_atom": 26, "magnetic_order": "none"}, "notes_on_the_results": {"notes": ["By Löwdin's projections, Ru's d orbitals hold 7.55 electrons, and dxy + dx²−y² − (dxz + dyz)/2 − dz² is −0.20, with z along the axis of Vzz. These counts move charge from anions to cations, so they compare only between sites with like neighbours, and to about 0.03 electron. A positive imbalance makes Vzz more positive, but uneven p orbitals, which aren't counted, often outweigh it."]}, "run_times": {"this_property": ["r²SCAN single point with electric field gradients (10 atoms, 2,250 k-points): 30 s on 16 vCPUs (AMD EPYC).", "r²SCAN single point with electric field gradients (10 atoms, 1,024 k-points): 52 s on 4 vCPUs (AMD EPYC).", "r²SCAN single point (10 atoms, 486 k-points): 41 s on 4 vCPUs (AMD EPYC).", "Together these used 14 vCPU-minutes."]}}